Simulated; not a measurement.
{"formula": "Zn2MnSbO6", "space_group": "P1", "property": "band gap and magnetic moments under pressure", "method": {"name": "r²SCAN+U (U = 1.7 eV on Mn), from cells of slightly less and more volume with the shape and atoms relaxed, at 0 K", "program": "dft", "known_error": "In our tests of r²SCAN on nine mostly stiff crystals without moments, the gap's dE/d ln V was on average 1.0 eV from the measured one and its dE/dP 7 meV per GPa, though a soft crystal's error per GPa can be many times that, and those tests say nothing of a magnet's slopes."}, "notes": ["The slopes leave out spin–orbit coupling, which can change them.", "The remaining notes are on the crystal's structure and ground state.", "In our tests on oxides, the gap in r²SCAN with a U missed measured ones by 0.5 eV on average, and was about as often too wide as too narrow.", "r²SCAN+U can choose the wrong magnetic order, or give one to a crystal that really has none."], "values": {"gap_slope_with_pressure_meV_per_GPa": -10.4, "gap_slope_with_log_volume_eV": 1.76, "least_direct_gap_slope_with_log_volume_eV": 1.8, "log_moment_slope_with_log_volume": 0.3, "hydrostatic_bulk_modulus_GPa": 170}, "structure": {"cell": {"a": 5.074, "b": 5.203, "c": 5.343, "alpha": 63.14, "beta": 89.91, "gamma": 62.11}, "sites": [["Zn", "1a", 0, 0, 0], ["Zn", "1a", 0.4829, 0.0186, 0.4925], ["Mn", "1a", 0.267, 0.4602, 0.8409], ["Sb", "1a", 0.7694, 0.4551, 0.3479], ["O", "1a", 0.046, 0.2935, 0.1195], ["O", "1a", 0.1568, 0.2933, 0.6281], ["O", "1a", 0.3894, 0.5625, 0.1153], ["O", "1a", 0.5261, 0.5789, 0.6158], ["O", "1a", 0.6765, 0.9191, 0.1515], ["O", "1a", 0.8644, 0.9902, 0.6202]], "relaxed_in": "r²SCAN+U (U = 1.7 eV on Mn)", "starting_structure": "a calculated one from the Alexandria database"}, "ground_state": {"method": "r²SCAN+U", "program": "dft", "energy_above_hull_meV_per_atom": 41, "band_gap_eV": 1.55, "band_gap_with_spin_orbit_eV": 1.55, "magnetic_order": "antiferromagnetic"}, "notes_on_the_results": {"notes": ["With 2% less and more volume (steps of 0.02 in ln V), and the shape and atoms relaxed, in the same magnetic order, the pressure changes by +3.61 and −3.19 GPa, which is a bulk modulus of 170 GPa. Each 1% of volume changes a by 0.18%, b by 0.30% and c by 0.27%, and the angles too.", "The r²SCAN+U gap changes by −38 meV when squeezed and by +32 meV when stretched, so dE/d ln V is 1.76 eV and dE/dP is −10.4 meV per GPa.", "The least direct gap changes by −39 meV when squeezed and by +33 meV when stretched, so its dE/d ln V is 1.80 eV and its dE/dP is −10.6 meV per GPa.", "The integral of the spin density's size, which is 0.43 μB per atom, changes by −0.59% when squeezed and by +0.61% when stretched, so d ln m/d ln V is 0.30."]}, "run_times": {"this_property": ["r²SCAN+U relaxation in a fixed cell, 11 runs (20 atoms, 192 k-points, spin-polarised): from 45 s (3 steps) to 1.9 min (6 steps) on 16 vCPUs (AMD EPYC), summing to 15 min.", "r²SCAN+U single point with band energies, 3 runs (20 atoms, 192 k-points, bands at 95 k-points, spin-polarised): 50 to 55 s each on 16 vCPUs (AMD EPYC), summing to 2.7 min.", "Together these used 4.6 vCPU-hours."]}}